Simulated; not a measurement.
{"formula": "In2O3", "space_group": "Ia-3", "property": "a dopant's or impurity's charge states, levels and formation energy", "of": {"defect": "C on O's site"}, "series": ["Guests on O's site in In2O3 (Ia-3)", "C on O's site in different crystals"], "results": {"r²SCAN": {"method": {"name": "r²SCAN supercell at one k-point, searched from several starting structures in PBEsol, with more supplied afterwards, corrected for its size, and set against HSE06's band edges, with the energies of the states that are stable or nearly so from a larger supercell of 160 atoms", "program": "VASP 6.6.1 for the supercells and the alignment of the band edges, and our DFT code for the host's permittivities, gap in HSE06 and competing phases, with our own scripts for the search, the relaxations and the size correction", "known_error": "As it's run here, against 16 measured levels of s and p elements on a site (12 in Si or Ge), this method was 0.09 eV off on average, or 7% of the gap (34% at worst), where guessing mid-gap is 31% off. That passed our mark. It gave no value for 2 more. The tests of the method as it's run here weren't blind: the calculation, and our rules for which values count, were refined after results on those cases had been seen, though nothing was fitted to them. Formation energies were checked only for 8 interstitial 3d metals in Si, and were 0.43 eV (16%) from measured ones on average, and mostly too low.", "formation_energies": "They are VASP's, all lowered by 0.36 eV, which is our DFT code's difference from it on single points at a charge of +4, each with its own elements. That is because VASP's PAW files here are lighter. At a charge of +6 the shifted energy still lies about 0.17 eV above our DFT code's. The codes' difference can change with the guest's valence and bonds, so at another charge most of that shift may not apply."}, "values": {"host_band_gap_in_HSE06_eV": 2.6, "stable_charges": null, "transition_levels": [{"charges": "+6/+4", "above_valence_band_eV": null, "below_conduction_band_eV": null}, {"charges": "+4/+3", "above_valence_band_eV": null, "below_conduction_band_eV": null}], "formation_energy_with_fermi_level_at_valence_band_top_eV": {"+6": null, "+5": -5.63, "+4": -4.75, "+3": null}, "formation_energy_with_fermi_level_in_mid_gap_eV": null, "growth_for_these_energies": {"favours_the_defect": "most", "chemical_potentials_from_elements_at_0_K_eV": {"C": 0.0, "O": -3.07}, "in_equilibrium_with": ["elemental C", "solid InO from Alexandria"]}, "unpaired_electrons": {"+6": 0, "+4": 0, "+3": 1}}, "bader_charges": {"method": "Bader's partition of r²SCAN's density in our DFT code, on VASP's structures and spins, in units of e. They are usually much smaller than formal charges.", "by_the_cell's_charge": {"+6": {"guest": 2.29, "atom_that_it_replaces": -1.3, "nearest_neighbours": [{"element": "O", "count": 3, "mean_charge": -1.26, "in_the_perfect_crystal": -1.3}]}, "+4": {"guest": 1.15, "atom_that_it_replaces": -1.3, "nearest_neighbours": [{"element": "O", "count": 2, "mean_charge": -1.28, "in_the_perfect_crystal": -1.3}]}, "−1": {"guest": -1.28, "atom_that_it_replaces": -1.3, "nearest_neighbours": [{"element": "In", "count": 4, "mean_charge": 1.8, "in_the_perfect_crystal": 1.96}]}}}, "second_code": {"method": "Our DFT code repeated the stable states in r²SCAN as single points on VASP's structures and spins, with its own PAW files and its own energies of the elements. It then searched each for a lower electronic state, with the spin free and the atoms held. The structures, the band edges, any change in a larger supercell and any hydrogen-like estimate are taken from the first calculation, so those aren't checked. For a localised carrier only the closed shell at its structure was repeated, since its energy is taken from that.", "search_by_charge": {"+6": "It found no state more than 0.05 eV lower.", "+4": "It found no state more than 0.05 eV lower.", "−1": "It found no state more than 0.05 eV lower."}}}, "HSE06": {"method": {"name": "HSE06 supercell at one k-point, with the atoms relaxed from where r²SCAN left them after a search in PBEsol, and also from where the other hybrid did, and from the structures that were supplied afterwards, and corrected for its size, with r²SCAN's changes of energy in a larger supercell of 160 atoms", "program": "Our DFT code, after the semilocal runs in VASP 6.6.1, with our own scripts for the search, the relaxations and the size correction", "known_error": "As it's run here, against 18 measured levels of s and p elements on a site (13 in Si or Ge), this method was 0.08 eV off on average, or 9% of the gap (36% at worst), and mostly too high, where guessing mid-gap is 32% off. That passed our mark. The tests of the method as it's run here weren't blind: the calculation, and our rules for which values count, were refined after results on those cases had been seen, though nothing was fitted to them."}, "values": {"host_band_gap_eV": 2.61, "stable_charges": null, "transition_levels": [{"charges": "+6/+4", "above_valence_band_eV": null, "below_conduction_band_eV": null}, {"charges": "+4/+3", "above_valence_band_eV": null, "below_conduction_band_eV": null}, {"charges": "+3/+2", "above_valence_band_eV": null, "below_conduction_band_eV": null}, {"charges": "+2/+1", "above_valence_band_eV": null, "below_conduction_band_eV": null}, {"charges": "+1/0", "above_valence_band_eV": null, "below_conduction_band_eV": null}]}}, "DD-RSH-CAM": {"method": {"name": "DD-RSH-CAM supercell at one k-point, with the atoms relaxed from where r²SCAN left them after a search in PBEsol, and also from where the other hybrid did, and from the structures that were supplied afterwards, and corrected for its size, with r²SCAN's changes of energy in a larger supercell of 160 atoms", "program": "Our DFT code, after the semilocal runs in VASP 6.6.1, with our own scripts for the search, the relaxations and the size correction", "known_error": "As it's run here, against 16 measured levels of s and p elements on a site (13 in Si or Ge), this method was 0.10 eV off on average, or 10% of the gap (42% at worst), and mostly too high, where guessing mid-gap is 31% off. That passed our mark. It gave no value for 2 more. The tests of the method as it's run here weren't blind: the calculation, and our rules for which values count, were refined after results on those cases had been seen, though nothing was fitted to them."}, "values": {"host_band_gap_eV": 3.68, "stable_charges": null, "transition_levels": [{"charges": "+6/+4", "above_valence_band_eV": null, "below_conduction_band_eV": null}, {"charges": "+4/+2", "above_valence_band_eV": null, "below_conduction_band_eV": null}, {"charges": "+2/+1", "above_valence_band_eV": null, "below_conduction_band_eV": null}, {"charges": "+1/0", "above_valence_band_eV": null, "below_conduction_band_eV": null}]}}}, "agreement": "No functional gave this defect settled charges or levels, so there are none to compare. At a charge of +2 their spins differ, with a net moment of 2 μB in r²SCAN, 0 μB in HSE06 and 0 μB in DD-RSH-CAM.", "explaining_quantities": {"about": "These are for the first supercell, and the charges that came out stable, except those whose energy is only an estimate. Each functional relaxes from the last one's structure, and stops once it's predicted to gain under 8 meV more (16 in r²SCAN, after its first step), so distances may be a few hundredths of an Å off its own minimum, or still the last one's. One k-point can split bonds that should be equal, by as much as 6% for a soft centre in a narrow gap, and so a splitting of that size doesn't show a real distortion. A guest's move off its site may be false too. Orbitals are Kohn–Sham ones at the supercell's one k-point, which misses the band edges, and count from that functional's own valence-band top with no correction for the cell's charge, so they aren't transition levels. The nearest atoms needn't all be bonded.", "host_band_edges_on_r²SCAN's_structure_with_the_mean_potentials_aligned": {"r²SCAN": {"valence_band_top_eV": 0.0, "conduction_band_bottom_eV": 1.66}, "HSE06": {"valence_band_top_eV": -0.75, "conduction_band_bottom_eV": 1.85}}, "host_static_permittivity_in_r²SCAN_principal_values": [10.5, 10.5, 10.5], "r²SCAN": {"moments_and_shares": "within VASP's atomic spheres", "nearest_atoms_of_the_replaced_atom_Å": {"In": [2.14, 2.18, 2.21, 2.23]}, "by_charge": {"+6": {"is_settled": false, "nearest_atoms_Å": {"O": [1.26, 1.32, 1.32], "In": [2.64]}, "guest_off_its_site_Å": 2.25, "largest_move_of_a_host_atom_Å": 1.64, "the_cell's_moment_μB": 0, "highest_filled_orbital": {"eV": -0.04, "percent_on_the_guest": 0}, "lowest_empty_orbital": {"eV": 2.08, "percent_on_the_guest": 0}}, "+4": {"is_settled": false, "nearest_atoms_Å": {"O": [1.31, 1.31], "In": [2.54, 2.64]}, "guest_off_its_site_Å": 2.03, "largest_move_of_a_host_atom_Å": 0.53, "the_cell's_moment_μB": 0, "highest_filled_orbital": {"eV": -0.07, "percent_on_the_guest": 0}, "lowest_empty_orbital": {"eV": 2.37, "percent_on_the_guest": 4}}, "+3": {"is_settled": false, "nearest_atoms_Å": {"O": [1.37, 1.39], "In": [2.19, 2.75]}, "guest_off_its_site_Å": 1.49, "largest_move_of_a_host_atom_Å": 1.22, "percent_of_the_trapped_carrier_on_the_guest": 33}, "-1": {"is_settled": false, "nearest_atoms_Å": {"In": [2.12, 2.15, 2.17, 2.34]}, "guest_off_its_site_Å": 0.12, "largest_move_of_a_host_atom_Å": 0.15, "the_cell's_moment_μB": 1, "moment_on_the_guest_μB": 0.35, "highest_filled_orbital": {"eV": 1.35, "percent_on_the_guest": 28}, "lowest_empty_orbital": {"eV": 2.62, "percent_on_the_guest": 21}}}}, "HSE06": {"moments_and_shares": "Hirshfeld's and Voronoi's, in our DFT code", "nearest_atoms_of_the_replaced_atom_Å": {"In": [2.14, 2.18, 2.21, 2.23]}, "by_charge": {"+6": {"is_settled": false, "nearest_atoms_Å": {"O": [1.27, 1.27, 1.28], "In": [2.61]}, "guest_off_its_site_Å": 1.59, "largest_move_of_a_host_atom_Å": 3.18, "the_cell's_moment_μB": 0, "highest_filled_orbital": {"eV": -0.05, "percent_on_the_guest": 0}, "lowest_empty_orbital": {"eV": 3.04, "percent_on_the_guest": 0}}, "+4": {"is_settled": false, "nearest_atoms_Å": {"O": [1.27, 1.28, 1.3], "In": [2.62]}, "guest_off_its_site_Å": 3.21, "largest_move_of_a_host_atom_Å": 1.28, "the_cell's_moment_μB": 0, "highest_filled_orbital": {"eV": 1.15, "percent_on_the_guest": 1}, "lowest_empty_orbital": {"eV": 3.59, "percent_on_the_guest": 1}}, "+2": {"is_settled": false, "nearest_atoms_Å": {"O": [1.27, 1.29], "In": [2.2, 2.58]}, "guest_off_its_site_Å": 2.3, "largest_move_of_a_host_atom_Å": 1.01, "the_cell's_moment_μB": 0, "highest_filled_orbital": {"eV": 2.04, "percent_on_the_guest": 3}, "lowest_empty_orbital": {"eV": 3.77, "percent_on_the_guest": 1}}}}, "DD-RSH-CAM": {"moments_and_shares": "Hirshfeld's and Voronoi's, in our DFT code", "nearest_atoms_of_the_replaced_atom_Å": {"In": [2.14, 2.18, 2.21, 2.22]}, "by_charge": {"+6": {"is_settled": false, "nearest_atoms_Å": {"O": [1.26, 1.27, 1.27], "In": [2.62]}, "guest_off_its_site_Å": 1.59, "largest_move_of_a_host_atom_Å": 3.18, "the_cell's_moment_μB": 0, "highest_filled_orbital": {"eV": -0.06, "percent_on_the_guest": 0}, "lowest_empty_orbital": {"eV": 4.15, "percent_on_the_guest": 0}}, "+4": {"is_settled": false, "nearest_atoms_Å": {"O": [1.27, 1.27, 1.29], "In": [2.6]}, "guest_off_its_site_Å": 3.24, "largest_move_of_a_host_atom_Å": 1.25, "the_cell's_moment_μB": 0, "highest_filled_orbital": {"eV": 1.47, "percent_on_the_guest": 1}, "lowest_empty_orbital": {"eV": 4.7, "percent_on_the_guest": 0}}, "+2": {"is_settled": false, "nearest_atoms_Å": {"O": [1.25, 1.28], "In": [2.21, 2.57]}, "guest_off_its_site_Å": 2.3, "largest_move_of_a_host_atom_Å": 1.05, "the_cell's_moment_μB": 0, "highest_filled_orbital": {"eV": 2.63, "percent_on_the_guest": 3}, "lowest_empty_orbital": {"eV": 4.91, "percent_on_the_guest": 1}}}}}, "structure": {"host": {"relaxed_in": "r²SCAN", "relaxed_by": "our DFT code", "cell": {"a": 10.157}, "sites": [["In", "8a", 0, 0, 0], ["In", "24d", 0.2839, 0, 0.25], ["O", "48e", 0.0954, 0.1401, 0.6322]], "starting_structure": "a measured one from the Crystallography Open Database"}, "defect_in_r²SCAN": {"supercell_vectors_Å": [[0.0, 0.0, -10.157], [0.0, 10.157, 0.0], [10.157, 0.0, 0.0]], "the_16_nearest_atoms_from_the_guest_by_charge_Å": {"+6, not settled": [["O", -0.12, -1.12, 0.57], ["O", 0.47, 1.09, 0.57], ["O", -0.41, 0.2, -1.24], ["In", -1.72, 1.92, -0.58], ["O", -2.7, 0.38, 0.49], ["In", 1.89, -1.88, -1.32], ["In", -1.89, -0.92, 2.15], ["O", 2.44, 0.07, -1.77], ["In", 1.01, 1.43, 2.62], ["O", 0.0, -2.52, -1.89], ["In", 1.11, 1.59, -2.65], ["O", -0.31, -0.12, 3.31], ["In", -1.22, -1.11, -3.08], ["O", 2.46, -2.4, 0.62], ["O", -0.29, 3.06, -1.7], ["In", -1.51, -3.19, -0.53]], "+4, not settled": [["O", -0.65, -1.02, -0.5], ["O", -0.6, 0.48, 1.07], ["In", 0.72, -0.52, -2.38], ["In", 0.69, 2.41, 0.82], ["In", -2.62, -0.4, 0.48], ["O", 1.96, -1.7, -1.12], ["O", 1.97, 1.03, 1.84], ["O", 1.57, -1.78, 1.67], ["In", 2.85, -0.46, 0.47], ["In", 0.73, -3.07, 0.2], ["In", 0.71, -0.37, 3.08], ["O", -0.77, 0.91, -3.09], ["O", -0.28, 3.26, -0.78], ["O", -3.15, 0.95, -1.12], ["In", -1.95, 2.46, -2.12], ["O", -0.44, -1.87, -3.44]], "+3, not settled": [["O", 0.79, 0.68, -0.89], ["O", -1.15, 0.75, 0.22], ["In", -0.09, -0.1, 2.19], ["In", -0.23, -2.56, -0.98], ["In", -0.29, 2.62, -1.01], ["In", 2.62, -0.41, -1.07], ["O", -1.67, -1.31, -2.01], ["O", 1.22, -1.53, -2.32], ["In", -2.86, 0.19, -1.08], ["O", -1.49, 1.48, -2.39], ["In", -0.25, -0.12, -3.19], ["O", 1.2, 1.52, 2.85], ["O", -1.47, -1.67, 2.71], ["O", 1.36, -1.33, 3.11], ["O", -1.57, 1.14, 3.11], ["O", 1.13, 3.49, 0.46]], "-1, not settled": [["In", -0.93, 1.02, 1.61], ["In", 1.59, 0.68, -1.28], ["In", -0.93, -1.49, -1.27], ["In", 1.26, -1.51, 1.26], ["O", -1.93, 2.18, 0.03], ["O", 0.39, -0.56, -2.86], ["O", 2.87, -0.6, 0.19], ["O", 0.52, -2.91, -0.3], ["O", 0.53, -0.22, 2.91], ["O", 0.51, 2.25, -2.31], ["O", -2.4, -0.16, -2.31], ["O", -2.3, -0.58, 2.42], ["O", -2.3, -2.54, 0.15], ["O", 2.77, 2.22, -0.34], ["O", 0.43, 2.61, 2.4], ["In", -0.93, 1.02, -3.5]]}}}, "notes": {"on all the methods": ["Charges from +6 to −2 were calculated, in a supercell of 80 atoms whose images lie 10.2 Å apart. There, at one mean-value k-point, away from Γ, VASP relaxed 153 defect structures with PBEsol, and then, with r²SCAN, the best at each charge that the defect held. A relaxation stops, often at its first step in the second functional, once it is predicted to gain under 4 meV more in the first or 8 meV in the second (16 after its first step), and that gain is counted. One that runs out of steps may have up to 50 meV left. The size correction (after Kumagai and Oba) uses a static permittivity of 10.5. Of the structures in PBEsol, 56 began from random distortions, at charges of +6, +5, +4, +2, +1 and −1, and eleven of these came to no usable end. Where PBEsol left other forms near the best there, the lowest few were relaxed in r²SCAN too. Last, 13 in PBEsol began from the best structure of a nearby charge. That stage, with its finds carried to nearby charges, lowered the first supercell's own state by 0.32 eV at +6. Since the first supercell's size can decide between close structures, four more of them, at charges of +6 and +4, were relaxed in r²SCAN in a larger one too. No clearly lower state came of that. After all that, two more structures were supplied, since other runs of ours suggested a lower state or a further stable charge. At +4 and +2 there were two from a separate search of ours for the same defect, in r²SCAN and HSE06, whose moves of the atoms were copied from a wider supercell. Each was relaxed in r²SCAN in the first supercell and, if it was sound there, in the larger one, which decides. At +2 it gave no clearly lower state that is counted in r²SCAN.", "Only the nearest neighbours are listed, so longer bonds may be left out.", "Every value leaves out spin–orbit coupling, which in r²SCAN hardly changes the host's gap.", "The host was relaxed with its symmetry kept. On a coarser k-mesh that both codes took, VASP's gap with the supercell's PAW files differs from our DFT code's in HSE06 by +0.003 eV (+0.1%), and in DD-RSH-CAM by −0.003 eV (−0.1%).", "DD-RSH-CAM's share of exact exchange comes from the electronic permittivity in r²SCAN, and wasn't made self-consistent. Fitted to the screening in the random-phase approximation on r²SCAN's bands, its inverse range is 1.40 Å⁻¹.", "The search can still miss a lower structure. In 91 settled defects of a random sample, twelve further random starting structures at each charge that they held lowered the least energy at some Fermi level by over 0.1 eV in 11, in r²SCAN's first supercell. The median of those falls was 0.4 eV (17% of the gap), and the largest 1.9 eV. Counting unstable charges too, 27 of 424 states fell by over 0.1 eV. This record's values include no such further random structures.", "At a charge of +6, the stage with random starts replaced the search's earlier state, for a gain of under 0.5 eV. That earlier state may not have gone on to any larger supercell or hybrid, where it could be the lower. ", "To scale any error here, 0.1 eV is 3.8% of this crystal's gap in HSE06. The tests and other runs of ours that the methods' notes cite mostly used earlier builds of the programs."], "on r²SCAN": ["Aligned by the mean electrostatic potential, HSE06's valence-band top lies 0.75 eV below r²SCAN's, and its conduction-band bottom 0.19 eV above r²SCAN's, whose gap is 1.66 eV with the supercell's settings. Unless it is said below, a deep level stays put while those edges move, so its depth changes by that edge's shift.", "With r²SCAN, VASP also relaxed the states that are stable or nearly so in a larger supercell, of 160 atoms whose images lie 14.4 Å apart, and corrected them likewise. That changed their energies by +0.06 eV at +6, +0.19 eV at +5, +0.11 eV at +4, +0.15 eV at +3 with the electron trapped, +0.07 eV at +2, +0.11 eV at +1, +0.02 eV at 0 and −0.02 eV at −1. The results include those changes, while the structures and the relaxation that follows a capture are the first cell's. Any other charge takes the change of the nearest one that was repeated without a trapped carrier. Counting from the valence-band top, the first cell alone gave (+6/+4) at 1.25 eV; (+4/+3) at 1.65 eV; (+3/+2) not settled; (+2/+1) not settled; (+1/0) not settled. Not all of that is settled. A still larger cell might move the formation energy by up to as much again, either way.", "At a charge of −1, with one unpaired electron and 51% of the atoms' spin on one C, it has 4 In at 2.12 to 2.34 Å, where O had 4 In at 2.14 to 2.23 Å. At a charge of +4, it has 2 O at 1.31 Å, where O had 4 In at 2.14 to 2.23 Å (of which 4 In are now 2.54 to 4.51 Å away), and lies 2.0 Å off the site. At a charge of +6, it has 3 O at 1.26 to 1.32 Å, where O had 4 In at 2.14 to 2.23 Å (of which 4 In are now 2.97 to 4.12 Å away), and lies 2.2 Å off the site, and one O atom has moved 1.6 Å towards the defect's site. At a charge of +3 the defect has the localised electron. 33% of its orbital is on one C, with 28% in all on two O and 11% on one In nearby. The C's 2 bonds to O, of 1.31 Å, lengthen by between 2.19 and 2.59 Å. The angle between those two bonds closes from 112° to 46°. A bond forms between one C and one O, which close from 3.36 to 1.39 Å. A bond breaks between one C and one O, which part from 1.31 to 3.50 Å.", "At a charge of 0 it or the atoms near it can rearrange, but the best such structure that was found misses being stable by 0.22 eV where it comes nearest: it has 1 O at 1.53 Å and 3 In at 2.09 to 2.25 Å, where O had 4 In at 2.14 to 2.23 Å (of which 1 In is now 3.19 Å away), and lies 0.9 Å off the site, and one O atom has moved 0.7 Å towards the defect's site.", "The following capture's numbers are only for information, and aren't settled, since the energy of one of its two charges isn't. At a charge of +5 the defect can capture a hole from the valence-band top, which frees 1.68 eV. Its luminescence isn't settled, since with the atoms held the charge of +6 came out below its relaxed state, so these numbers are only for information. The relaxation is −0.14 eV within the cell, and 0.70 eV with the correction for its size, which would put the emission's peak at 0.98 eV. This capture is at the level (+6/+5), 1.68 eV above the valence-band top and 0.93 eV below the conduction-band bottom. That isn't among the levels above, since the state at a charge of +5 misses being stable by 0.40 eV where it comes nearest. In that state, with one unpaired electron, it has 4 O at 1.39 to 1.42 Å, where O had 4 In at 2.14 to 2.23 Å (of which 4 In are now 2.75 to 4.78 Å away), and lies 2.6 Å off the site, and 2 O atoms have moved 0.8 Å off their sites.", "At a charge of +6 the correction for the cell's size is 5.1 eV. It takes the charge as a point, and hasn't been tested here at so high a charge, so what rests on that state is less sure than usual.", "These further numbers aren't settled. By r²SCAN's own states, at +6, +5, +4, +3, +2, +1, 0, −1 and −2, without the trapped one, (+1/−1) lies 0.04 eV below the conduction-band bottom, and (+1/0) lies 0.18 eV inside the conduction band.", "At a charge of +3 the electron is loosely trapped. In our tests such ones came out up to 1.1 eV deeper than in HSE06, so that charge's energy and levels aren't settled. At a charge of +6 the search missed a lower structure, that of the next charge, so its energy and levels aren't settled. That charge may be the lowest in mid-gap, so the energy there isn't settled. Whether a charge more negative than +3 is stable isn't known, since that turns on an energy that this method can't give.", "These numbers aren't settled, and are only for information. The charges that came out stable are +6, +4, +3 and −1. With the Fermi level at the valence-band top, the formation energy came out at −7.31 eV at a charge of +6, −3.06 eV at +3, −0.46 eV at +2, 2.08 eV at +1, 7.21 eV at −1 and 10.62 eV at −2. A localised carrier's energy is from an orbital of the distorted cell without it, and moves with its band edge from r²SCAN to HSE06. Counted from the valence-band top, the runs put the level (+6/+4) at 1.28 eV, the level (+4/+3) at 1.69 eV and the level (+3/−1) at 2.57 eV. In mid-gap the formation energy came out at 0.46 eV.", "O₂ is taken as no richer than at 1000 K and 1 bar, and all else is at 0 K. With the Fermi level less than 1.19 eV above the valence-band top its energy is below zero, so it would form until it had pushed the Fermi level back.", "The size correction reaches 5.1 eV in the first supercell, so the energy at a charge of +6, +5 and +4 is less sure. HSE06 often makes so wide a gap too narrow, by a few tenths of an eV or, in the widest, by over 2 eV, so levels may lie further from one edge or both than is given, and one just inside the true gap may be missed. The edges' error also passes into the formation energies of charged states, and of those with a shallow or localised carrier.", "The chemical potentials rest on energies at 0 K in r²SCAN, by our DFT code, of the elements, the host and any competing phases, each relaxed within its symmetry and searched for lower magnetic states in small cells. Those phases were picked from lists of known and predicted crystals by earlier calculations and learned potentials' estimates, so one may have been missed. Unmeasured cells that seem to be only the host with a little of the guest weren't counted.", "The potentials depend on a compound of which our lists have no measured structure. If it isn't really so stable, the defect would usually cost less.", "At a charge of +4 and +6 it has moved so far that it is really an interstitial beside a vacancy."], "on HSE06": ["Our DFT code then relaxed the perfect cell and 13 of the defect's structures in HSE06, on the same lattice. The perfect cell's atoms hardly moved. The valence-band top and the gap of 2.61 eV are HSE06's by our DFT code for the crystal's own cell, whose atoms were relaxed likewise, but on a k-mesh and with its symmetry kept. That hardly changed the gap.", "The study in r²SCAN has these doubts. At a charge of +3 the electron is loosely trapped. In our tests such ones came out up to 1.1 eV deeper than in HSE06, so that charge's energy and levels aren't settled. At a charge of +6 the search missed a lower structure, that of the next charge, so its energy and levels aren't settled. That charge may be the lowest in mid-gap, so the energy there isn't settled. Whether a charge more negative than +3 is stable isn't known, since that turns on an energy that this method can't give. The hybrid started only from what was supplied, and from that study's structures and what those became in the other hybrid, so a level beside a charge of +6 isn't settled here either.", "At each structure's end our DFT code searched for a lower electronic state, with the net spin free. The atoms were held in that search, so it can miss a state that is lower only once they have moved. For the states that count it found none more than 0.03 eV lower.", "At a charge of +6 the defect was also relaxed from the structure and spin that it has in DD-RSH-CAM, which gave the state that counts, whose gain on relaxing is from there. Last, this hybrid relaxed the defect straight from each supplied structure. At +4 and +2 that gave the state that counts, whose gain on relaxing is from there.", "With r²SCAN, VASP also relaxed the states that are stable or nearly so in a larger supercell, of 160 atoms whose images lie 14.4 Å apart, and corrected them likewise. That changed their energies by +0.06 eV at +6, +0.19 eV at +5, +0.11 eV at +4, +0.15 eV at +3, +0.07 eV at +2, +0.11 eV at +1, +0.02 eV at 0 and −0.02 eV at −1. HSE06 wasn't run in that cell, and its energies at those charges are given the same changes. Any other charge takes the change of the nearest one that was repeated without a trapped carrier. Where its own electron is spread and not trapped, that state takes the change of the one without it. But the hybrid's state takes +0.40 eV at +4 and +0.22 eV at +2 instead, which is r²SCAN's change for another of its structures or spins.", "As the Fermi level rises through the gap, the defect's charge seems to go from +6 to +4, then +3, then +2, then +1, then 0. (+6/+4) isn't settled, and came out 1.45 eV above the valence-band top and 1.16 eV below the conduction-band bottom. It takes more than one electron at once (negative U), and there the charge +5 lies 0.46 eV higher. (+4/+3) isn't settled: at a charge of +3, the study in r²SCAN, with self-interaction taken out, traps its electron, and the hybrid binds it less than that study does, and by under 0.6 eV if at all, starting from a structure from that study. Whatever that state's energy, the charges +4 and +2 cross 2.37 eV above the valence-band top and 0.23 eV below the conduction-band bottom. (+3/+2) isn't settled: at a charge of +3, the study in r²SCAN, with self-interaction taken out, traps its electron, and the hybrid binds it less than that study does, and by under 0.6 eV if at all, starting from a structure from that study. The charge of +2 may not be stable at all, since the state at a charge of +3 may lie lower. (+2/+1) is shallow: no deeper state of its electron was found, and a hydrogen-like model with a calculated band mass of 0.21 free-electron masses binds it by roughly 0.1 eV. (+1/0) is shallow: no deeper state of its electron was found, and a hydrogen-like model with a calculated band mass of 0.21 free-electron masses binds it by roughly 0.026 eV. No negative state was found to be stable in the gap (though the crossing (+2/−1) lies only 0.15 eV inside the conduction band).", "Counting from the valence-band top, the study from r²SCAN's energies, in the same gap, has (+6/+4) at 1.28 eV; (+4/+3) at 1.69 eV; (+3/−1) unsettled at 2.57 eV. That study's energy at a charge of +3 isn't plain r²SCAN's, whose self-interaction tends to spread a carrier. The trapped electron's energy is taken from its orbital, as calculated in the same structure without that carrier. Not all of that study's levels are settled.", "At a charge of +2, it has 2 O at 1.28 Å and 1 In at 2.20 Å, where O had 4 In at 2.14 to 2.23 Å (of which 3 In are now 2.99 to 4.32 Å away), and lies 2.3 Å off the site, and one O atom has moved 1.0 Å towards the defect's site. At a charge of +4, it has 3 O at 1.27 to 1.30 Å, where O had 4 In at 2.14 to 2.23 Å (of which 4 In are now 2.64 to 5.12 Å away), and lies 3.2 Å off the site, and one In atom has moved 1.3 Å towards the defect's site. At a charge of +6, it has 3 O at 1.27 Å, where O had 4 In at 2.14 to 2.23 Å (of which 4 In are now 2.61 to 3.84 Å away), and lies 1.6 Å off the site, and one O atom has moved 3.2 Å towards the defect's site.", "At a charge of 0 it can rearrange, but the best such structure that was found misses being stable by 0.60 eV where it comes nearest: it has 1 O at 1.54 Å and 3 In at 2.09 to 2.25 Å, where O had 4 In at 2.14 to 2.23 Å (of which 1 In is now 3.20 Å away), and lies 0.9 Å off the site, and one O atom has moved 0.8 Å towards the defect's site.", "The defect's own relaxation in HSE06 gained 0.05 eV at +6, 0.06 eV at +5, 0.03 eV at +4, 0.02 eV at +2, 0.02 eV at +1, 0.02 eV at 0, 0.01 eV at −1 and 0.02 eV at −2. With self-interaction taken out, the study in r²SCAN traps an electron 0.91 eV from the conduction-band bottom, at a charge of +3. Methods can differ by half an eV or more on such a carrier, even on one structure.", "The following capture's numbers are only for information, and aren't settled, since one of its two states isn't counted as stable. At a charge of +5 the defect can capture an electron from the conduction-band bottom, which frees 1.62 eV. Its luminescence isn't settled, since the larger supercell changed its two charges' energies unequally, and gave no relaxation energy that applies to it, so these numbers are only for information. The atoms then rearrange, by 19.6 amu^½ Å in mass-weighted distance, and give 1.16 eV to phonons, so the emission peaks at 0.46 eV. Of that relaxation, 0.58 eV is the correction for the cell's size, mostly for the ions' polarisation beyond it. The motion and its forces are only those within the cell. An atom moves by 1.5 Å or more, even to the nearest copy of the final structure. Any error in HSE06's gap passes into these energies. So this capture's relaxation may include a step from one well to another, which one pair of parabolas doesn't describe, and no phonon energy, Huang–Rhys factor, barrier or width is given. This capture is at the level (+5/+4), 0.99 eV above the valence-band top and 1.62 eV below the conduction-band bottom. That isn't among the levels above, since the state at a charge of +5 misses being stable by 0.46 eV where it comes nearest. In that state, with one unpaired electron, it has 4 O at 1.38 to 1.41 Å, where O had 4 In at 2.14 to 2.23 Å (of which 4 In are now 2.74 to 4.82 Å away), and lies 2.6 Å off the site, and 2 O atoms have moved 0.8 to 0.9 Å off their sites.", "At a charge of +6 the correction for the cell's size is 5.2 eV. It takes the charge as a point, and hasn't been tested here at so high a charge, so what rests on that state is less sure than usual.", "These further numbers aren't settled. A state at a charge of +3 isn't counted, since a carrier is bound less than in r²SCAN with its self-interaction taken out. If it is counted, then by HSE06's own states, at +6, +5, +4, +3, +2, +1, 0, −1 and −2, (+4/+3) lies 0.14 eV inside the conduction band. At a charge of +3 another structure lies 0.03 eV lower, but there a carrier has a wide orbital, which in so small a cell gains too much by exchange with itself.", "HSE06 often makes so wide a gap too narrow, by a few tenths of an eV or, in the widest, by over 2 eV, so levels may lie further from one edge or both than is given, and one just inside the true gap may be missed.", "At a charge of +2 and +4 it has moved so far that it is really an interstitial beside a vacancy."], "on DD-RSH-CAM": ["Our DFT code then relaxed the perfect cell and 13 of the defect's structures in DD-RSH-CAM, on the same lattice. The perfect cell's atoms moved by up to 0.01 Å, which gained 0.03 eV, and the defect's structures were given the same moves beforehand. The valence-band top and the gap of 3.68 eV are DD-RSH-CAM's by our DFT code for the crystal's own cell, whose atoms were relaxed likewise, but on a k-mesh and with its symmetry kept. That hardly changed the gap. DD-RSH-CAM's share of exact exchange falls from 100% at short range to 23% at long range, which is the inverse of the crystal's electronic permittivity, and is half way between at 0.3 Å.", "The study in r²SCAN has these doubts. At a charge of +3 the electron is loosely trapped. In our tests such ones came out up to 1.1 eV deeper than in HSE06, so that charge's energy and levels aren't settled. At a charge of +6 the search missed a lower structure, that of the next charge, so its energy and levels aren't settled. That charge may be the lowest in mid-gap, so the energy there isn't settled. Whether a charge more negative than +3 is stable isn't known, since that turns on an energy that this method can't give. The hybrid started only from what was supplied, and from that study's structures and what those became in the other hybrid, so a level beside a charge of +6 isn't settled here either.", "At each structure's end our DFT code searched for a lower electronic state, with the net spin free. The atoms were held in that search, so it can miss a state that is lower only once they have moved. For the states that count it found none more than 0.03 eV lower.", "At a charge of +6 the defect was also relaxed from the structure and spin that it has in HSE06, which gave no clearly lower state that it holds tightly. Last, this hybrid relaxed the defect straight from each supplied structure. At +4 and +2 that gave the state that counts, whose gain on relaxing is from there.", "With r²SCAN, VASP also relaxed the states that are stable or nearly so in a larger supercell, of 160 atoms whose images lie 14.4 Å apart, and corrected them likewise. That changed their energies by +0.06 eV at +6, +0.19 eV at +5, +0.11 eV at +4, +0.15 eV at +3, +0.07 eV at +2, +0.11 eV at +1, +0.02 eV at 0 and −0.02 eV at −1. DD-RSH-CAM wasn't run in that cell, and its energies at those charges are given the same changes. Any other charge takes the change of the nearest one that was repeated without a trapped carrier. Where its own electron is spread and not trapped, that state takes the change of the one without it. But the hybrid's state takes +0.40 eV at +4 and +0.22 eV at +2 instead, which is r²SCAN's change for another of its structures or spins.", "As the Fermi level rises through the gap, the defect's charge seems to go from +6 to +4, then +2, then +1, then 0. (+6/+4) isn't settled, and came out 2.34 eV above the valence-band top and 1.33 eV below the conduction-band bottom. It takes more than one electron at once (negative U), and there the charge +5 lies 0.27 eV higher. (+4/+2) isn't settled: at a charge of +3, the study in r²SCAN, with self-interaction taken out, traps its electron, and the hybrid binds it less than that study does, and by under 0.6 eV if at all, starting from a structure from that study. Whatever that state's energy, the charges +4 and +2 cross 3.28 eV above the valence-band top and 0.39 eV below the conduction-band bottom. The charge of +2 may not be stable at all, since the state at a charge of +3 may lie lower. (+2/+1) is shallow: no deeper state of its electron was found, and a hydrogen-like model with a calculated band mass of 0.21 free-electron masses binds it by roughly 0.1 eV. (+1/0) is shallow: no deeper state of its electron was found, and a hydrogen-like model with a calculated band mass of 0.21 free-electron masses binds it by roughly 0.026 eV. No negative state was found to be stable in the gap (though the crossing (+2/−1) lies only 0.01 eV inside the conduction band).", "Counting from the valence-band top, the study from r²SCAN's energies, in HSE06's gap of 2.6 eV, has (+6/+4) at 1.28 eV; (+4/+3) at 1.69 eV; (+3/−1) unsettled at 2.57 eV. That puts (+6/+4) 1.33 eV and (+4/+3) 0.91 eV below HSE06's conduction-band bottom. That study's energy at a charge of +3 isn't plain r²SCAN's, whose self-interaction tends to spread a carrier. The trapped electron's energy is taken from its orbital, as calculated in the same structure without that carrier. Not all of that study's levels are settled.", "At a charge of +2, it has 2 O at 1.25 to 1.28 Å and 1 In at 2.21 Å, where O had 4 In at 2.14 to 2.22 Å (of which 3 In are now 3.01 to 4.36 Å away), and lies 2.3 Å off the site, and one O atom has moved 1.1 Å towards the defect's site. At a charge of +4, it has 3 O at 1.28 Å, where O had 4 In at 2.14 to 2.22 Å (of which 4 In are now 2.64 to 5.12 Å away), and lies 3.2 Å off the site, and one In atom has moved 1.2 Å off its site. At a charge of +6, it has 3 O at 1.27 Å, where O had 4 In at 2.14 to 2.22 Å (of which 4 In are now 2.62 to 3.86 Å away), and lies 1.6 Å off the site, and one O atom has moved 3.2 Å towards the defect's site.", "At a charge of 0 it can rearrange, but the best such structure that was found misses being stable by 0.52 eV where it comes nearest: it has 1 O at 1.55 Å and 3 In at 2.10 to 2.26 Å, where O had 4 In at 2.14 to 2.22 Å (of which 1 In is now 3.22 Å away), and lies 0.9 Å off the site, and one O atom has moved 0.8 Å towards the defect's site.", "The defect's own relaxation in DD-RSH-CAM gained 0.98 eV at +6, 0.18 eV at +5, 0.09 eV at +4, 0.10 eV at +2, 0.05 eV at +1, 0.04 eV at 0, 0.03 eV at −1 and 0.04 eV at −2. With self-interaction taken out, the study in r²SCAN traps an electron 0.91 eV from the conduction-band bottom, at a charge of +3. Methods can differ by half an eV or more on such a carrier, even on one structure.", "The following capture's numbers are only for information, and aren't settled, since one of its two states isn't counted as stable. At a charge of +4 the defect can capture a hole from the valence-band top, which frees 2.07 eV. Its luminescence isn't settled, since the larger supercell changed its two charges' energies unequally, and gave no relaxation energy that applies to it, so these numbers are only for information. The atoms then rearrange, by 19.5 amu^½ Å in mass-weighted distance, and give 1.51 eV to phonons, so the emission peaks at 0.56 eV. An atom moves by 1.5 Å or more, even to the nearest copy of the final structure. Any error in DD-RSH-CAM's gap passes into these energies. So this capture's relaxation may include a step from one well to another, which one pair of parabolas doesn't describe, and no phonon energy, Huang–Rhys factor, barrier or width is given. This capture is at the level (+5/+4), 2.07 eV above the valence-band top and 1.61 eV below the conduction-band bottom. That isn't among the levels above, since the state at a charge of +5 misses being stable by 0.27 eV where it comes nearest. In that state, with one unpaired electron, it has 4 O at 1.37 to 1.40 Å, where O had 4 In at 2.14 to 2.22 Å (of which 4 In are now 2.73 to 4.84 Å away), and lies 2.6 Å off the site, and 2 O atoms have moved 0.9 Å off their sites.", "At a charge of +6 the correction for the cell's size is 5.2 eV. It takes the charge as a point, and hasn't been tested here at so high a charge, so what rests on that state is less sure than usual.", "These further numbers aren't settled. A state at a charge of +3 isn't counted, since a carrier is bound less than in r²SCAN with its self-interaction taken out. If it is counted, then by DD-RSH-CAM's own states, at +6, +5, +4, +3, +2, +1, 0, −1 and −2, (+4/+3) lies 0.13 eV inside the conduction band. At a charge of +3 another structure lies 0.17 eV lower, but there a carrier has a wide orbital, which in so small a cell gains too much by exchange with itself.", "In our tests on oxides of Zn, Cd or main-group metals, DD-RSH-CAM's gap was usually wider than the measured one, in nine of them by 0.7 eV on average. So this gap may be too wide, and levels may lie nearer one edge or both than is given.", "At a charge of +2 and +4 it has moved so far that it is really an interstitial beside a vacancy."]}, "run_times": ["HSE06 single point, with a search for lower states, in our DFT code, 2 runs (80 atoms): 12 to 14 s each on one H100.", "HSE06 relaxation, with a search for lower states, in our DFT code, 8 runs (80 atoms): 12 to 33 s each on one H200.", "HSE06 band edges of the host in our DFT code (40 atoms): 54 s on 16 vCPUs (AMD EPYC).", "HSE06 relaxation of the host's own cell in our DFT code (40 atoms): 105 s on 8 vCPUs (AMD EPYC).", "HSE06 band edges of the host in our DFT code (40 atoms): 225 s on 8 vCPUs (Intel Xeon).", "HSE06 relaxation, with a search for lower states, in our DFT code, 4 runs (80 atoms): 518 to 939 s each on 8 vCPUs (AMD EPYC, Intel Xeon).", "HSE06 relaxation, with a search for lower states, in our DFT code, 3 runs (80 atoms): 15 to 24 s each on one H100.", "DD-RSH-CAM single point, with a search for lower states, in our DFT code (80 atoms): 454 s on 8 vCPUs (AMD EPYC).", "DD-RSH-CAM relaxation, with a search for lower states, in our DFT code, 7 runs (80 atoms): 15 to 37 s each on one H200.", "DD-RSH-CAM band edges of the host in our DFT code (40 atoms): 102 s on 16 vCPUs (AMD EPYC).", "DD-RSH-CAM relaxation of the host's own cell in our DFT code (40 atoms): 226 s on 8 vCPUs (Intel Xeon).", "DD-RSH-CAM band edges of the host in our DFT code (40 atoms): 318 s on 8 vCPUs (AMD EPYC).", "DD-RSH-CAM relaxation, with a search for lower states, in our DFT code, 5 runs (80 atoms): 816 to 8,681 s each on 8 vCPUs (AMD EPYC, Intel Xeon).", "DD-RSH-CAM relaxation, with a search for lower states, in our DFT code, 4 runs (80 atoms): 26 to 52 s each on one H100.", "DD-RSH-CAM single point, with a search for lower states, in our DFT code (80 atoms): 37 s on one H100.", "HSE06 single point of a reference in our DFT code, 2 runs (2 to 4 atoms): 10 to 24 s each on 8 vCPUs (AMD EPYC).", "r²SCAN single point, with a search for lower states, in our DFT code, 5 runs (80 atoms): 42 to 101 s each on 8 vCPUs (AMD EPYC, Intel Xeon).", "r²SCAN single point of a reference in our DFT code, 2 runs (2 to 4 atoms): 4 to 9 s each on 8 vCPUs (AMD EPYC)."]}